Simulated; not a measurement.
{"formula": "MgCo3FeO8", "space_group": "C2/m", "property": "orbital make-up of the electronic states", "method": {"name": "r²SCAN+U (U = 2.3 eV on Co and 2.5 eV on Fe), with Löwdin's projections of the states", "program": "our DFT code", "known_error": "In our tests on eleven compounds of Cr to Ni, VASP's U, which acts on other orbitals than our DFT code's, gave the d states 1 to 9 points more of the valence edge, in one made the lowest empty state another band's, and moved the d states' centre up by up to 0.4 eV and the anion's p down by up to 0.6 in the five where those were compared, while another choice of orbitals often changes a share by 10 to 60% of itself."}, "notes": ["Our DFT code projects the states on free atoms' orbitals, made orthogonal by Löwdin's method, and our own script averages over energy, so counts and shares are approximate.", "A shell's centre is the mean energy of the middle 80% of its filled states, over all its element's atoms, and its marks are the means around their 10% and 90% points. Its count includes its share of the bonds, so a formally empty shell has one too.", "What a shell has below the lowest energy that is counted, as in the 2s bands of N, O and F, is left out, so its count can be short.", "Energies are from the valence-band top, and states are counted down to −12 eV. A shell may have gaps between its marks, so its centre is a mean and needn't be a level. Weight in a distant band can pull a mark far out, and the centre too.", "The U lowers the filled states of the shell that it acts on and raises the empty ones, so these figures depend on its size.", "The shares of the highest filled and the lowest empty state are means over any states that are degenerate with them. Those within 0.3 eV can differ, since a flatter band nearby can outweigh that state.", "The rest of the states lies in shells that aren't named, such as most elements' outer s, or in no orbital, as between the atoms. Most metals' empty p shells aren't projected on, so their neighbours' counts and shares take in part of that weight.", "The remaining notes are on the crystal's structure and ground state.", "In our tests on oxides, the gap in r²SCAN with a U missed measured ones by 0.5 eV on average, and was about as often too wide as too narrow.", "r²SCAN+U can choose the wrong magnetic order, or give one to a crystal that really has none."], "caution": "The crystal's structure or ground state is in some doubt; see the notes after the results.", "structure": {"cell": {"a": 9.876, "b": 5.685, "c": 5.837, "beta": 123.64}, "sites": [["Mg", "2a", 0, 0, 0], ["Co", "2c", 0, 0, 0.5], ["Co", "4f", 0.25, 0.25, 0.5], ["Fe", "2d", 0, 0.5, 0.5], ["O", "4i", 0.2317, 0, 0.6902], ["O", "4i", 0.2542, 0, 0.2898], ["O", "8j", 0.0219, 0.2375, 0.292]], "relaxed_in": "r²SCAN+U (U = 2.3 eV on Co and 2.5 eV on Fe)", "starting_structure": "a calculated one from the Materials Project"}, "values": {"filled_shells": {"Co 3d": {"electrons_per_atom": 7.0, "centre_eV": -3.12, "lower_mark_eV": -5.9, "upper_mark_eV": -0.6}, "Fe 3d": {"electrons_per_atom": 5.6, "centre_eV": -5.86, "lower_mark_eV": -7.1, "upper_mark_eV": -2.0}, "O 2p": {"electrons_per_atom": 5.0, "centre_eV": -3.14, "lower_mark_eV": -5.8, "upper_mark_eV": -0.8}}, "shares_within_0.3_eV_of_the_valence_band_top_percent": {"O 2p": 57, "Co 3d": 33, "Fe 3d": 8, "the rest": 2}, "shares_within_0.3_eV_of_the_conduction_band_bottom_percent": {"Co 3d": 76, "O 2p": 19, "Fe 3d": 3, "the rest": 2}, "shares_of_the_highest_filled_state_percent": {"O 2p": 73, "Fe 3d": 15, "Co 3d": 10, "the rest": 2}, "shares_of_the_lowest_empty_state_percent": {"Co 3d": 78, "O 2p": 18, "Fe 3d": 2, "the rest": 2}}, "ground_state": {"method": "r²SCAN+U", "program": "our DFT code", "energy_above_hull_meV_per_atom": 99, "magnetic_order": "antiferromagnetic", "kind_of_order_is_decided_in_this_method": false}, "notes_on_the_results": {"notes": ["The remaining notes are on the crystal's structure and ground state.", "The crystal's structure is within 0.1 Å of space group R-3m.", "The magnetic order is undecided, since the lowest states are too close to rank with confidence.", "The gap depends on the order: in r²SCAN+U, though by rougher runs, another state, with a net moment of 5.0 μB per formula unit, has a gap that is about 0.3 eV narrower.", "The electrons with a U may settle in several states, and this is the lowest that a search found in this cell."]}, "run_times": {"this_property": ["Our DFT code, r²SCAN+U single point with density of states (26 atoms, 75 k-points, 700-point k-mesh for the density of states, spin-polarised): 7.3 min on 16 vCPUs (Intel Xeon)."]}}